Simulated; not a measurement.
{"series": "2 F at the O vacancy of amorphous SiO₂ in a stack of amorphous Al₂O₃ on amorphous SiO₂, by its depth at interface 1, amorphous Al₂O₃ under amorphous SiO₂", "what_changes": "its depth, and with it the local bonds and strain, which differ from site to site", "about": "These values are gathered from the members' own records, and the series may have further members that aren't given here. A pair of members is compared in the methods that have both. The methods disagree on it if two put it in opposite orders, each by more than any stated margin, and it's otherwise too close to tell if one is within that margin. Signs are counted likewise. A percentage is null where the mean size is within the margin. Agreement between methods doesn't show that they're right.", "quantities": [{"quantity": "the binding energy against the free atoms or radicals, in eV, with the Fermi level at mid-gap in amorphous Al₂O₃", "methods_and_checks": ["Plane-wave PAW DFT, with waves that fade out about a cutoff of 510 eV and end at 561, the one k-point (¼, ¼, ¼) and 0.01 eV of Gaussian smearing. The meta-GGA r²SCAN and the screened hybrid HSE06 each relaxed all the atoms, at a fixed lattice. The learned potential PET-MAD proposed the forms. Each defect is in its lowest held charge, and a group such as OH is whole unless a note says otherwise. A layer's band edges are calculated apart, in the same functional on a k-mesh, and lined up by the potential at its inner atoms. They are the bulk material's, and lack a thin layer's confinement, though a monolayer's are those of the lone sheet. A crystal's have r²SCAN's shift from spin–orbit coupling, which nothing else has, and a glass's lie in the tails of its bands. Against 10 measured activation energies of H₂'s reaction with dangling bonds and of the H's loss, with zero-point terms, HSE06 was 0.35 eV off on average (16% of their size). That missed our marks, but beat predicting no change between like cases. The others' mean misses were: HISS 0.36 eV (17%), r²SCAN 0.39 eV (18%). At the Si and Ge of a channel, its barriers counted from H₂ in the gas were on average 0.33 eV too low (21%), and its energies to free an H atom 0.48 eV too high (18%). Some of the measured barriers count from H₂ dissolved in the oxide, which could move that first error by 0.1 eV (6%) either way. Those are all in Si, SiGe, SiC or SiO₂, and no other material's, passivant's or step's energy was checked. r²SCAN's anharmonic X–H stretches were on average 2.6% from 12 measured ones, some of them on free surfaces. That failed our check, as it did no better between like cases than predicting no change. Against 10 measured levels of dangling bonds at Si and SiC under SiO₂, HSE06 was 0.58 eV off on average (28% of the gap). That failed our check, as it did no better between like cases than predicting no change. On Si its +1/0 levels were on average 0.31 eV too low (28%), and its 0/−1 levels 0.13 eV too high (12%). On SiC those of a C adatom over a second-layer C, which may not be the measured centre, were 2.01 eV too high (62%). Against 46 measured levels of main-group defects in bulk crystals, placed in the middle of such stacks' channels, HSE06 gave a value for 43, and was 0.13 eV off on average (7% of the gap). That missed our marks, but beat predicting no change between like cases. Against 24 measured levels of transition metals placed likewise, HSE06 was 0.18 eV off on average (13% of the gap). That passed our check. Against 9 measured levels in insulators, which are less surely assigned, HSE06 gave a value for 7, and was 0.54 eV off on average (8% of the insulator's calculated gap), mostly too low. That missed our marks, but beat predicting no change between like cases. Against 36 measured valence offsets at insulators, HSE06 was 0.73 eV off on average (36% of their size), mostly too low. That missed our marks, but beat predicting no change between like cases. HSE06's isotropic hyperfine couplings were a median of 22% from 9 measured ones. That missed our marks, but beat predicting no change between like cases."], "members": [{"member": "at a depth of -0.6 Å (O128, which was bonded to one Al and one Si)", "note": "Bare: In charge +2 and +1 the atoms ended in different forms in HSE06 and r²SCAN, so part of their difference is one of structure.", "HSE06": 10.3, "HISS": 10.45, "r²SCAN": 10.92}, {"member": "at a depth of 1.7 Å (O124, which was bonded to two Si)", "note": "With the passivant: In HSE06 these atoms have left their sites in the clean stack, by up to 2.5 Å: in charge +2, +1 and 0, O218. The energies and levels of such a charge include that rearrangement. With the passivant: In HSE06's charge +2 the stack's own anions have bonded to each other (O73–O218), which takes two holes. A level that makes such a bond may be the stack's own, and the search reaches it beside only some defects.", "HSE06": 10.71, "HISS": 10.77, "r²SCAN": 11.33}, {"member": "at a depth of 5.9 Å (O211, which was bonded to two Si)", "HSE06": 13.01, "HISS": 13.44, "r²SCAN": 13.38}], "agreement": {"margin": 0.05, "all methods": {"on_each_member's_sign": {"agree": 3, "disagree": 0}, "on_each_pair's_order": {"agree": 3, "disagree": 0}}, "HISS against HSE06": {"on_each_member's_sign": {"agree": 3, "disagree": 0}, "on_each_pair's_order": {"agree": 3, "disagree": 0}, "mean_difference": 0.213, "mean_absolute_difference_as_percent_of_the_mean_size": 1.9, "mean_absolute_difference_in_changes_between_members_as_percent_of_their_mean_size": 13.7}, "r²SCAN against HSE06": {"on_each_member's_sign": {"agree": 3, "disagree": 0}, "on_each_pair's_order": {"agree": 3, "disagree": 0}, "mean_difference": 0.537, "mean_absolute_difference_as_percent_of_the_mean_size": 4.7, "mean_absolute_difference_in_changes_between_members_as_percent_of_their_mean_size": 9.2}}}, {"quantity": "the energy that passivation takes up, in eV, with atoms exchanged with their elements and the Fermi level at mid-gap in amorphous Al₂O₃", "methods_and_checks": ["Plane-wave PAW DFT, with waves that fade out about a cutoff of 510 eV and end at 561, the one k-point (¼, ¼, ¼) and 0.01 eV of Gaussian smearing. The meta-GGA r²SCAN and the screened hybrid HSE06 each relaxed all the atoms, at a fixed lattice. The learned potential PET-MAD proposed the forms. Each defect is in its lowest held charge, and a group such as OH is whole unless a note says otherwise. A layer's band edges are calculated apart, in the same functional on a k-mesh, and lined up by the potential at its inner atoms. They are the bulk material's, and lack a thin layer's confinement, though a monolayer's are those of the lone sheet. A crystal's have r²SCAN's shift from spin–orbit coupling, which nothing else has, and a glass's lie in the tails of its bands. Against 10 measured activation energies of H₂'s reaction with dangling bonds and of the H's loss, with zero-point terms, HSE06 was 0.35 eV off on average (16% of their size). That missed our marks, but beat predicting no change between like cases. The others' mean misses were: HISS 0.36 eV (17%), r²SCAN 0.39 eV (18%). At the Si and Ge of a channel, its barriers counted from H₂ in the gas were on average 0.33 eV too low (21%), and its energies to free an H atom 0.48 eV too high (18%). Some of the measured barriers count from H₂ dissolved in the oxide, which could move that first error by 0.1 eV (6%) either way. Those are all in Si, SiGe, SiC or SiO₂, and no other material's, passivant's or step's energy was checked. r²SCAN's anharmonic X–H stretches were on average 2.6% from 12 measured ones, some of them on free surfaces. That failed our check, as it did no better between like cases than predicting no change. Against 10 measured levels of dangling bonds at Si and SiC under SiO₂, HSE06 was 0.58 eV off on average (28% of the gap). That failed our check, as it did no better between like cases than predicting no change. On Si its +1/0 levels were on average 0.31 eV too low (28%), and its 0/−1 levels 0.13 eV too high (12%). On SiC those of a C adatom over a second-layer C, which may not be the measured centre, were 2.01 eV too high (62%). Against 46 measured levels of main-group defects in bulk crystals, placed in the middle of such stacks' channels, HSE06 gave a value for 43, and was 0.13 eV off on average (7% of the gap). That missed our marks, but beat predicting no change between like cases. Against 24 measured levels of transition metals placed likewise, HSE06 was 0.18 eV off on average (13% of the gap). That passed our check. Against 9 measured levels in insulators, which are less surely assigned, HSE06 gave a value for 7, and was 0.54 eV off on average (8% of the insulator's calculated gap), mostly too low. That missed our marks, but beat predicting no change between like cases. Against 36 measured valence offsets at insulators, HSE06 was 0.73 eV off on average (36% of their size), mostly too low. That missed our marks, but beat predicting no change between like cases. HSE06's isotropic hyperfine couplings were a median of 22% from 9 measured ones. That missed our marks, but beat predicting no change between like cases."], "members": [{"member": "at a depth of -0.6 Å (O128, which was bonded to one Al and one Si)", "note": "Bare: In charge +2 and +1 the atoms ended in different forms in HSE06 and r²SCAN, so part of their difference is one of structure.", "HSE06": -8.75, "HISS": -9.15, "r²SCAN": -9.21}, {"member": "at a depth of 1.7 Å (O124, which was bonded to two Si)", "note": "With the passivant: In HSE06 these atoms have left their sites in the clean stack, by up to 2.5 Å: in charge +2, +1 and 0, O218. The energies and levels of such a charge include that rearrangement. With the passivant: In HSE06's charge +2 the stack's own anions have bonded to each other (O73–O218), which takes two holes. A level that makes such a bond may be the stack's own, and the search reaches it beside only some defects.", "HSE06": -9.16, "HISS": -9.47, "r²SCAN": -9.62}, {"member": "at a depth of 5.9 Å (O211, which was bonded to two Si)", "HSE06": -11.46, "HISS": -12.15, "r²SCAN": -11.67}], "agreement": {"margin": 0.05, "all methods": {"on_each_member's_sign": {"agree": 3, "disagree": 0}, "on_each_pair's_order": {"agree": 3, "disagree": 0}}, "HISS against HSE06": {"on_each_member's_sign": {"agree": 3, "disagree": 0}, "on_each_pair's_order": {"agree": 3, "disagree": 0}, "mean_difference": -0.467, "mean_absolute_difference_as_percent_of_the_mean_size": 4.8, "mean_absolute_difference_in_changes_between_members_as_percent_of_their_mean_size": 14.0}, "r²SCAN against HSE06": {"on_each_member's_sign": {"agree": 3, "disagree": 0}, "on_each_pair's_order": {"agree": 3, "disagree": 0}, "mean_difference": -0.377, "mean_absolute_difference_as_percent_of_the_mean_size": 3.8, "mean_absolute_difference_in_changes_between_members_as_percent_of_their_mean_size": 9.2}}}]}